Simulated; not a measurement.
{"formula": "Pd2VTe6", "space_group": "C2/m", "property": "magnetic ground state among collinear orders", "method": {"name": "r²SCAN+rVV10", "program": "dft", "known_error": "On metals of V to Ni other than oxides and halides in our tests, it told rightly whether a magnet has a net moment or is an antiferromagnet in 82 of 96, made strong magnets' net moments 14% too large on average, and gave moments to 13 of 22 that have no magnetic order. Its competing phases and elements may have used any of our builds. Put on one zero, their energies agreed within 0.13 meV per atom in nine of ten, but about one magnetic run in fifty ended in another state."}, "notes": ["The moments are spins alone, and a site's is that within a sphere whose radius is about 0.4 of its atom's shortest bond.", "A label such as Te1 counts that element's sites, in the structure's order.", "The values with spin–orbit coupling rest on a further run, with no atom moved and the spins started along c. All the others leave it out.", "Plain r²SCAN's moments in the antiferromagnetic metals that we tested were about right where the measured ones are large, but 1 to 2 μB too high where those are about 2 μB or less. Plain r²SCAN also gives moments, small or large, to many metals that have no magnetic order."], "caution": "Some of these results are doubtful; see the notes after them.", "structure": {"cell": {"a": 20.883, "b": 3.954, "c": 5.545, "beta": 90.99}, "sites": [["Pd", "4i", 0.3334, 0, 1.007], ["V", "2a", 0, 0, 0], ["Te", "4i", 0.1139, 0, 0.2511], ["Te", "4i", 0.2776, 0.5, 0.2521], ["Te", "4i", 0.4454, 0, 0.2748]], "relaxed_in": "r²SCAN+rVV10", "starting_structure": "a calculated one from the Alexandria database"}, "values": {"magnetic_order": "antiferromagnetic", "kind_of_order_is_decided_in_this_method": true, "net_moment_μB_per_formula_unit": 0.0, "site_moments_μB": {"V": [1.96, -1.96], "Te1": [0.04, -0.04], "Te3": [0.1, -0.1]}, "with_spin_orbit": {"sizes_of_spin_moments_μB": {"V": 1.97}}, "without_it_on_the_same_k_points": {"sizes_of_spin_moments_μB": {"V": 1.96}}, "list_of_orders": [{"order": "the ground state's order (spins opposed in none of the V–V pairs at 3.95 Å, all at 5.54 Å and all at 10.63 Å)", "energy_meV_per_magnetic_atom": -9.2}, {"order": "spins opposed in none of the V–V pairs at 3.95 Å, all at 5.54 Å and none at 10.63 Å", "energy_meV_per_magnetic_atom": -8.0}, {"order": "parallel spins", "energy_meV_per_magnetic_atom": 0}, {"order": "spins opposed in all of the V–V pairs at 3.95 Å, all at 5.54 Å and half at 10.63 Å", "energy_meV_per_magnetic_atom": 4.9}]}, "ground_state": {"method": "r²SCAN+rVV10", "program": "dft", "energy_above_hull_meV_per_atom": 62}, "notes_on_the_results": {"notes": ["By their coarse meshes of k-points, the list's energies can be several meV off.", "The crystal's relaxation moved far from the starting structure.", "Spins are parallel out to 3.95 Å, and opposed in all of the V–V pairs at 5.54 Å and in all at 6.80 Å.", "This is the lowest state found from 19 collinear starts. The list's distances and energies, per V, are from rougher runs with fewer k-points, on one structure close to the final one. With the two compared states relaxed and with the full k-points, this state lies 8.2 meV per V below parallel spins. The list leaves out further states.", "Parallel spins end 343 meV per V lower from a later start than from their first one, which may come from another structure, other moments or another filling of the orbitals."]}}